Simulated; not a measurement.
{"formula": "BaPa4O10", "space_group": "I4/mmm", "property": "relaxed structure and formation energy", "method": {"name": "r²SCAN", "program": "dft", "known_error": "On compounds of Pa to Cm in our tests, with or without rVV10, it missed over 50 measured formation enthalpies by 0.07 to 0.08 eV per atom and 147 volumes by 2.2% on average. Its competing phases and elements may have used any of our builds. Put on one zero, their energies agreed within 0.13 meV per atom in nine of ten, but about one magnetic run in fifty ended in another state."}, "notes": ["A learned potential took the relaxation's first steps, and DFT finished it. No distortion of lower symmetry was looked for, except any that an order of spins or orbitals brings, so the crystal may be unstable against one.", "The values with spin–orbit coupling rest on a further run, with no atom moved and the spins started along c. All the others leave it out. With Pa to Cm we haven't tested the coupling's effect on the formation energy against measurement, and it can differ much between functionals and between programs.", "The hull is built from a list of measured and predicted phases of these elements, in the same method. Most of those were relaxed by a learned potential and then loosely by DFT, which in a few left the potential's cell as it was.", "In our tests the cohesive energies of Th to Cm missed by up to 1 eV per atom.", "The states at the Fermi level are averaged over about 0.1 eV.", "A label such as Pa1 counts that element's sites, in the structure's order.", "The formation energy is relative to bcc Ba, tetragonal Pa and O₂ molecules.", "Few compounds of Pa have been made, so a missing competing phase is likelier than usual.", "A partly filled 5f shell has several states in r²SCAN, and a calculation can end in one that is up to 0.1 eV per atom above the lowest, with another gap and another ranking of the magnetic orders.", "The moments on protactinium are the spins alone, without the orbital moment, which opposes the spin and is usually as large or larger. The real moments on protactinium, and their order, may be quite different, or they may vanish.", "Protactinium has no stable isotope, so this crystal is radioactive.", "r²SCAN can give a metal moments that are too large, or that the real one lacks, and can choose the wrong order."], "caution": "Some of these results are doubtful; see the notes after them.", "values": {"formation_energy_eV_per_atom": -3.803, "energy_above_hull_meV_per_atom": 12, "cohesive_energy_eV_per_atom": 7.53, "band_gap_eV": 0.0, "states_at_fermi_level_per_eV_per_atom": 0.3, "unenhanced_sommerfeld_coefficient_mJ_per_K2_per_mol_of_atoms": 0.71, "density_g_per_cm3": 9.53, "volume_Å3_per_atom": 14.19, "magnetic_order": "ferromagnetic", "kind_of_order_is_decided_in_this_method": false, "net_moment_μB_per_formula_unit": 1.74, "formation_energy_with_spin_orbit_eV_per_atom": -3.825, "band_gap_with_spin_orbit_eV": 0.0, "states_at_fermi_level_with_spin_orbit_per_eV_per_atom": 0.53, "dimensions_of_bonding": 3, "is_polar": false, "nearest_neighbours_Å": {"Pa–O": 2.21, "Ba–O": 2.69}, "neighbours": {"Ba": "8 O at 2.69 Å [distorted BaO₈ cube]", "Pa1": "8 O (4 at 2.32 and 4 at 2.37 Å) [PaO₈ cube]", "Pa2": "8 O (4 at 2.21 and 4 at 2.46 Å) [PaO₈ cube]", "O1": "4 Pa at 2.37 Å", "O2": "2 Pa at 2.21 Å (121° apart) and 2 Ba at 2.69 Å", "O3": "4 Pa (2 at 2.32 and 2 at 2.46 Å)"}, "shortest_distances_of_other_pairs_Å": {"Ba–Ba": 3.85, "Pa–Pa": 3.85}, "lowest_mixture_of_other_formulas": [{"formula": "BaPa9O20", "space_group": "P-1", "share_of_atoms": 0.571, "formation_energy_eV_per_atom": -3.831, "structure_is_by_analogy": true}, {"formula": "BaPa2O6", "space_group": "P-3m1", "share_of_atoms": 0.429, "formation_energy_eV_per_atom": -3.792, "structure_is_by_analogy": true}], "energy_above_that_mixture_meV_per_atom": 12}, "structure": {"cell": {"a": 3.85, "c": 28.711}, "sites": [["Ba", "2a", 0, 0, 0], ["Pa", "4e", 0, 0, 0.2016], ["Pa", "4e", 0, 0, 0.3969], ["O", "4d", 0, 0.5, 0.25], ["O", "8g", 0, 0.5, 0.0654], ["O", "8g", 0, 0.5, 0.1566]], "relaxed_in": "r²SCAN", "before_relaxation": {"source": "a calculated one from the Alexandria database", "space_group": "I4/mmm", "cell": {"a": 3.869, "c": 28.859}, "sites": [["Ba", "2a", 0, 0, 0], ["Pa", "4e", 0, 0, 0.2018], ["Pa", "4e", 0, 0, 0.3965], ["O", "4d", 0, 0.5, 0.25], ["O", "8g", 0, 0.5, 0.0659], ["O", "8g", 0, 0.5, 0.157]]}}, "notes_on_the_results": {"notes": ["Another state ties with parallel spins, which are shown by convention.", "Through its 8 O, Ba shares edges with 4 Ba and 8 Pa. Through its 8 O, Pa1 shares edges with 12 Pa. Through its 8 O, Pa2 shares edges with 4 Ba and 8 Pa.", "Another structure of this formula, one built by analogy with a form of Pa₄UO₁₀, in space group R-3m, is level with the crystal, and has nearly the same volume.", "The relaxed crystal is itself among the listed phases, one from Alexandria.", "The magnetic order is undecided, since the lowest states are too close to rank with confidence.", "Its Fermi level lies about 0.5 eV above a gap of about 2.3 eV, with 2 electrons between them for every 15 atoms. r²SCAN puts the filled 5f levels of protactinium too high and the empty ones too low, which can close a gap, and then makes its magnetic order unreliable. Such salts are usually insulators, so the real crystal may well have a gap.", "Spin–orbit coupling's change in the states at the Fermi level is so large that it may come from a sharp peak in the density of states, and is then unreliable.", "Spin–orbit coupling takes its largest spin moment from 0.52 to 0.35 μB."]}, "run_times": {"relaxation_and_ground_state": ["The learned potential PET-MAD, first guess at the structure, which DFT may not use (15 atoms): 12 s on 4 vCPUs (Intel Xeon).", "r²SCAN single point, 8 runs (spin-polarised): from 25 s (15 atoms, 81 k-points, light settings) to 2.5 min (30 atoms, 100 k-points, light settings) on 4 vCPUs, summing to 9.9 min.", "r²SCAN single point, 4 runs (spin-polarised): from 29 s (15 atoms, 400 k-points) to 81 s (30 atoms, 100 k-points, light settings) on 16 vCPUs, summing to 3.7 min.", "r²SCAN relaxation (15 atoms, 200 k-points, spin-polarised, 6 steps): 2.6 min on 4 vCPUs (AMD EPYC 9R45).", "r²SCAN single point, 3 runs (15 atoms, 144 k-points, light settings): from 12 s to 30 s (spin-polarised) on 4 vCPUs (Intel Xeon), summing to 61 s.", "r²SCAN single point, 8 runs (spin-polarised): from 14 s (15 atoms, 256 k-points, light settings) to 3.8 min (60 atoms, 144 k-points, light settings) on 16 vCPUs (Intel Xeon), summing to 8.3 min.", "r²SCAN relaxation (15 atoms, 200 k-points, spin-polarised, 5 steps): 69 s on 16 vCPUs (Intel Xeon).", "r²SCAN single point with band energies, 2 runs (15 atoms, 400 k-points, spin-polarised): 19 s (bands at 5 k-points) and 67 s (bands at 119 k-points) on 16 vCPUs (Intel Xeon).", "r²SCAN single point with density of states (15 atoms, 81 k-points, 648-point k-mesh for the density of states, spin-polarised): 23 s on 16 vCPUs (Intel Xeon).", "r²SCAN+SOC single point with density of states (15 atoms, 81 k-points, 648-point k-mesh for the density of states): 46 s on 16 vCPUs (Intel Xeon).", "Together these used 5.1 vCPU-hours."]}}